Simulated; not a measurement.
{"formula": "Cs2YMg3F12", "space_group": "R-3m", "property": "plasma frequency and Fermi velocity", "method": {"name": "r²SCAN", "program": "The DFT code and BoltzTraP2 26.3.1", "known_error": "In our tests on 28 metals, its plasma frequencies missed the measured ones by 13% in the median and were mostly too high, most of all in the magnets Fe and FeSn, at 1.7 and 2.6 times the measured."}, "notes": ["BoltzTraP2 interpolated the bands from 198 irreducible k-points. The sums over the Fermi surface are at 300 K, without spin–orbit coupling. The plasma frequency is Drude's, unscreened. All electrons are taken to have one mean free path λ, which isn't calculated. Correlations that make electrons heavier are left out.", "These are the figures of the magnetic order that is given, and can change much with that order.", "The remaining notes are on the crystal's structure and ground state.", "r²SCAN can give a metal moments that are too large, or that the real one lacks, and can choose the wrong order."], "caution": "Some of these results are doubtful; see the notes after them.", "values": {"plasma_frequency_eV": 0.58, "rms_fermi_velocity_1e5_m_per_s": 0.59, "resistivity_times_mean_free_path_1e-16_ohm_m2": 92.6, "lowest_plasma_frequency_eV": 0.18, "highest_plasma_frequency_eV": 0.69, "resistivity_times_mean_free_path_along_best_axis_1e-16_ohm_m2": 65.0, "resistivity_times_mean_free_path_along_worst_axis_1e-16_ohm_m2": 620, "spin_polarisation_of_current_percent": -100}, "structure": {"cell": {"a": 7.438, "c": 18.691}, "sites": [["Cs", "6c", 0, 0, 0.3839], ["Y", "3a", 0, 0, 0], ["Mg", "9d", 0.5, 0, 0.5], ["F", "18h", 0.1267, 0.8733, 0.18], ["F", "18h", 0.1426, 0.8574, 0.9383]], "relaxed_in": "r²SCAN", "starting_structure": "a calculated one from the Alexandria database"}, "ground_state": {"method": "r²SCAN", "program": "dft", "energy_above_hull_meV_per_atom": 51, "magnetic_order": "ferromagnetic", "kind_of_order_is_decided_in_this_method": false}, "notes_on_the_results": {"notes": ["The plasma frequency is 0.69 eV in the ab plane and 0.18 along c, with a root mean square of 0.58.", "The resistivity times λ is 65.0 × 10⁻¹⁶ Ω m² in the ab plane and 620 along c, with a harmonic mean of 92.6.", "The mean plasma frequency is 0.00 eV for the majority spin and 0.58 eV for the minority spin, which add in squares. In these sums the two spins have 0.00 and 0.60 states per eV and atom. With one relaxation time, the current's spin polarisation is 100%, in favour of the minority spin.", "A plasma frequency under 0.2 eV may be mostly the k-mesh's noise.", "The remaining notes are on the crystal's structure and ground state.", "The magnetic order is undecided, since a rougher run with opposed spins, which are slight within the atomic spheres, ended near or below parallel spins and wasn't followed up.", "The ground state's Fermi level lies about 0.1 eV below a gap of about 7.6 eV, with 1 hole between them for every 18 atoms. The crystal's carriers and moments are those of holes in its anions' p bands. A functional without exact exchange spreads such holes too far, and so can a hybrid on the same symmetric structure. A real crystal would probably trap them, on single anions or in bonds between two, and not be a magnetic metal."]}, "run_times": {"this_property": ["r²SCAN single point with band energies, 5 runs (18 atoms, 432 k-points, spin-polarised): from 16 s (bands at 85 k-points) to 75 s (bands at 320 k-points) on 16 vCPUs, summing to 2.9 min.", "BoltzTraP2, band interpolation and Boltzmann transport, 3 runs (18 atoms, 15 bands): from 6 s (198 irreducible k-points) to 9 s (85 irreducible k-points) on 4 vCPUs (AMD EPYC), summing to 22 s.", "Together these used 48 vCPU-minutes."]}}